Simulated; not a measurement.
{"formula": "Ga7AlP8", "space_group": "F-43m", "property": "point defect", "of": {"defect": "Si on Al's site"}, "method": {"name": "HSE06 supercell at one k-point, with the atoms held where r²SCAN left them after a search in PBEsol, and corrected for its size", "program": "VASP 6.6.1, with our DFT code for the band gap and the permittivities, and pydefect 0.10.1 for the correction", "known_error": "Twenty donors' levels were 0.13 eV from measured ones on average, but the eight deeper than 0.1 eV were 0.3 off and the worst 1.2."}, "notes": ["Charges from +1 to −1 were calculated, in a supercell of 64 atoms whose images lie 10.9 Å apart. There, at one mean-value k-point, away from Γ, VASP relaxed ten defect structures with PBEsol, and then, with r²SCAN, the best at each charge that the defect held. A relaxation stops, often at its first step in the second functional, once it is predicted to gain under 4 meV more in the first or 8 meV in the second, and that gain is counted. One that runs out of steps may have up to 50 meV left. The size correction (after Kumagai and Oba) uses a static permittivity of 11.2.", "Only the nearest neighbours are listed, so longer bonds may be left out.", "The remaining notes are on the crystal's structure and ground state.", "The gap in r²SCAN is typically 20 to 30% too narrow, by our tests."], "caution": "Some of these results are doubtful; see the notes after them.", "structure": {"cell": {"a": 10.912}, "sites": [["Ga", "4a", 0, 0, 0], ["Ga", "24g", 0.0001, 0.25, 0.25], ["Al", "4b", 0.5, 0.5, 0.5], ["P", "16e", 0.375, 0.375, 0.375], ["P", "16e", 0.875, 0.875, 0.875]], "relaxed_in": "r²SCAN", "starting_structure": "an ordered model of a disordered alloy, made by putting other elements into a structure from the Materials Project or the Crystallography Open Database and relaxing it with the learned potential PET-OMat"}, "values": {"host_band_gap_eV": 2.27, "stable_charges": [1, 0], "transition_levels": [{"charges": "+1/0", "above_valence_band_eV": null, "below_conduction_band_eV": null}]}, "ground_state": {"method": "r²SCAN", "program": "our DFT code", "energy_above_hull_meV_per_atom": 2, "magnetic_order": "none"}, "notes_on_the_results": {"notes": ["VASP then ran HSE06 on three of the defect's structures and on the perfect cell, with the atoms held. Those are the states that were stable in r²SCAN or might become so, and the hybrid hasn't tested any other charge. The valence-band top is the perfect cell's highest level, moved by r²SCAN's step from its k-point to the true top, and the gap of 2.3 eV is HSE06's by our DFT code.", "A carrier is widely spread in the hybrid. In so small a cell its exchange with itself and the size correction then make its level too deep, so that isn't settled.", "As the Fermi level rises through the gap, the defect's charge goes from +1 to 0. (+1/0) isn't settled, and came out 2.22 eV above the valence-band top and 0.05 eV below the conduction-band bottom. No negative state was found to be stable in the gap (though the crossing (0/−1) lies only 0.33 eV inside the conduction band).", "Counting from the valence-band top, the study from r²SCAN's energies, in the same gap, has (+1/0) shallow, about 0.037 eV from the conduction-band bottom by a hydrogen-like model.", "At a charge of +1, it has 4 P at 2.29 Å, where Al had 4 P at 2.36 Å. At a charge of 0, with one unpaired electron, it has 4 P at 2.28 to 2.31 Å, where Al had 4 P at 2.36 Å.", "At a charge of 0 a carrier has a wide orbital, which in so small a cell gains up to 0.10 eV too much by exchange with itself, so it may be bound that much less."]}, "run_times": {"this_property": ["Our DFT code, r²SCAN single point (16 atoms, 3×3×3 k-mesh): 6 s on 4 vCPUs (AMD EPYC).", "Our DFT code, HSE06 single point with band energies (16 atoms, 3×3×3 k-mesh, bands at 2 k-points): 29 s on 16 vCPUs (AMD EPYC).", "Our DFT code, r²SCAN single point with band energies (16 atoms, 4×4×4 k-mesh, bands at 4 k-points): 12 s on 4 vCPUs (AMD EPYC).", "Our DFT code, r²SCAN DFPT Γ-point phonons, permittivity and Born charges with their ground state (16 atoms, 4×4×4 k-mesh, 4×4×4 k-mesh for the density and further k-points of its own for the field's response): 49 s on 16 vCPUs (AMD EPYC).", "pydefect, finite-size charge corrections, 12 runs: 2 to 3 s each on 4 vCPUs, summing to 27 s.", "Its runs, timed or not, include those on the perfect crystal, and the semilocal search for the defect's structures."]}}